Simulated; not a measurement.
{"formula": "Mo8Ga40C", "space_group": "R-3", "property": "Bader charges", "method": {"name": "r²SCAN, with Bader's analysis of the density", "program": "our DFT code", "known_error": "In our tests on over 100 crystals, our DFT code's and VASP's mean charges of an element differed by 0.01 e in the median, and by about 0.3 e at most, in perchlorates, where our DFT code's match a calculation with all the electrons."}, "notes": ["Sites are numbered by element in the order of the structure's list, and are given only where an element's atoms differ by 0.05 e or more.", "A Bader charge is not an oxidation state: in a salt it's usually smaller, and in an alloy it also counts how the atoms share the space.", "Our own script averages the atoms' charges, and gives any maximum of the density on a bond between two like atoms of a non-metal or metalloid to those atoms.", "Electrons between the atoms, as in an electride, count as an atom's unless the density has a maximum there."], "values": {"mean_charges_e": {"Mo": 0.06, "Ga": 0.02, "C": -1.27}, "charges_of_unlike_sites_e": {"Ga1": -0.43, "Ga2": -0.08, "Ga3": 0.03, "Ga4": 0.01, "Ga5": 0.04, "Ga6": 0.24, "Ga7": -0.08, "Ga8": 0.01}, "mean_basin_volumes_Å3": {"Mo": 16.5, "Ga": 17.4, "C": 14.9}}, "structure": {"cell": {"a": 13.865, "c": 15.146}, "sites": [["Mo", "6c", 0, 0, 0.29], ["Mo", "18f", 0.0179, 0.3137, 0.0968], ["Ga", "3a", 0, 0, 0], ["Ga", "9d", 0.5, 0, 0.5], ["Ga", "18f", -0.0007, 0.8169, 0.2831], ["Ga", "18f", 0.0079, 0.3199, 0.2674], ["Ga", "18f", 0.0107, 0.1307, 0.1626], ["Ga", "18f", 0.0149, 0.8714, 0.5915], ["Ga", "18f", 0.0165, 0.4842, 0.1606], ["Ga", "18f", 0.0966, 0.5579, 0.6673], ["C", "3b", 0, 0, 0.5]], "relaxed_in": "r²SCAN", "starting_structure": "a calculated one from the Materials Project"}, "ground_state": {"method": "r²SCAN", "program": "our DFT code", "energy_above_hull_meV_per_atom": 89, "magnetic_order": "none"}, "run_times": {"this_property": ["Our DFT code, r²SCAN single point with Bader charges (49 atoms, 128 k-points): 2.7 min on 16 vCPUs (Intel Xeon)."]}}